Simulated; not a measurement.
{"material": "amorphous SiO₂/largely crystalline HfO₂ with an oxide layer of 75% Lu and 25% Zr", "family": "dipole layers between amorphous silica and largely crystalline hafnia", "design": {"dopant": "Lu", "codopant": "Zr", "share": 25}, "added_cations_1e14_per_cm2": {"Lu": 5.44, "Zr": 1.81}, "method": "Learned potentials made this structure. NEP89 quenched the two films, and PET-MAD relaxed them, and then, with every mass set to 25 u, melted the middle of the stack at 5000 K, held it at 3200 K for 4.5 ps, cooled it to 1400 K in 9 ps and then to 100 K, and relaxed it. r²SCAN at 500 eV (PAW, Γ point, dipole correction) then relaxed it for up to 12 steps, towards 0.12 eV/Å. Atoms tagged 0 stayed where the potentials put them, and those tagged 2 moved as one body. The undoped stacks' and crystalline oxides' values were calculated beforehand in the DFT code, with the same PAW files. A threshold shift is the vacuum step of a blank, which is the same stack with a layer of HfO₂, less this stack's.", "check_against_measurements": "This method missed its check: for six elements, differences between mean shifts were 0.32 V off, where 0.25 was allowed and predicting no change gives 0.44. That supports a large change's direction, and not its size. The other quantities are unchecked. No measured shift was compared for Lu. No measured shift was compared for Zr.", "limits": "There is no silicon channel, gate metal or fixed charge, and the layer was put at the interface by hand. The potentials have no explicit long-range electrostatics. PET-MAD's energies favour large dipoles more than r²SCAN's do, so it probably exaggerates differences between layers. The slab's free faces can set its gap. The melt's height is fixed by an assumed volume for each oxide, which the added thickness mostly repeats.", "note": "This is one small glass. Its step scatters from glass to glass by 0.6 to 1.2 V, depending on the layer, so only the mean of many is a prediction. A state's shares are as the DFT code divides it among the atoms, and another division would give other shares.", "zero_of_the_shifts": "The blank only adds HfO₂ to HfO₂, which should shift nothing, yet its vacuum step lies 0.26 ± 0.05 V from that of the stack with no layer, for an unknown cause. So the zero of these shifts is unsure by about that much, and those from the blank were mostly more negative than the measured ones. This layer's mean shift is negative from the blank and positive from the stack with no layer, so the calculation doesn't show which way it moves a threshold.", "threshold_shift_of_all_cells_V": {"mean": -0.255, "standard_error": 0.071, "cells": 127, "mean_from_the_stack_with_no_layer": 0.009}, "r2SCAN": {"vacuum_step_hafnia_less_silica_eV": -0.67, "slab_gap_eV": 4.078, "highest_filled_state_shares": {"O": 0.78, "Si": 0.0, "Hf": 0.03, "Lu": 0.19, "Zr": 0.0}, "lowest_empty_state_shares": {"O": 0.29, "Si": 0.01, "Hf": 0.04, "Lu": 0.02, "Zr": 0.64}, "threshold_shift_V": -0.889, "largest_force_left_eV_per_angstrom": 0.107, "dopants": {"Lu": {"effective_coordination_number": 4.97, "oxygen_bond_angstrom": 2.181, "share_of_its_oxygens_on_Si": 0.62, "share_of_its_oxygens_on_Hf": 0.45}, "Zr": {"effective_coordination_number": 5.35, "oxygen_bond_angstrom": 2.108, "share_of_its_oxygens_on_Si": 0.73, "share_of_its_oxygens_on_Hf": 0.18}}, "Si_O_Si_bridges": 39, "oxygens_on_one_Si": 18, "O_O_bonds": 0}, "structure_from_the_learned_potentials": {"cell_angstrom": [10.5, 10.5, 29.0], "elements": "O O Si O O O O Si Si O O Si O O O Si O O Si Si Si O O Si O O O Si O O Si Si O O O O O Si Si O O O Si Si O O Si O O Si O O O O O O O O O Si O Si Si O O O O Si Si O O Si O Hf O Hf O Hf Hf O O Hf Hf O O O O Hf O O O O O O O Hf O Hf O Hf O Hf O O Hf O O Hf O O O Hf O Hf O O O O O Hf O O O Hf O O O O Hf Hf O Hf Hf Hf O O O Hf O O O O O Hf O O O Lu O Zr O O Zr O O Lu O Lu Lu Lu O Lu O O O", "tags": "011101000101001110010010000011001100010010101110111010100001101011110111112211121121222211222112111112122111222222221111121112121221121222211222111111111111111111111", "positions_angstrom": [[2.293, 9.936, 7.194], [7.734, 0.472, 10.297], [2.104, 8.377, 14.772], [3.068, 5.21, 10.987], [10.026, 10.475, 7.399], [8.142, 6.3, 10.197], [7.614, 9.796, 6.09], [3.198, 8.731, 6.6], [0.568, 2.601, 8.667], [4.812, 10.428, 10.325], [9.346, 1.275, 5.302], [4.295, 5.906, 11.868], [1.461, 1.271, 8.675], [9.196, 4.045, 5.434], [5.892, 2.196, 11.618], [6.671, 5.72, 9.758], [8.912, 5.516, 15.465], [6.15, 9.936, 8.246], [1.002, 10.329, 8.094], [9.065, 2.007, 13.634], [3.392, 6.002, 7.476], [3.493, 7.612, 7.753], [8.254, 3.212, 14.29], [0.441, 7.893, 5.8], [5.853, 1.203, 6.284], [0.282, 7.858, 7.441], [1.754, 5.787, 7.542], [6.083, 5.442, 6.742], [4.599, 5.079, 13.225], [3.892, 7.455, 12.083], [0.398, 6.431, 8.252], [9.341, 2.633, 6.223], [5.153, 2.018, 14.281], [4.028, 2.954, 10.135], [2.081, 8.043, 5.528], [0.166, 2.857, 7.125], [4.703, 9.292, 6.118], [3.048, 4.169, 9.754], [6.062, 10.117, 6.63], [10.09, 9.16, 5.218], [5.776, 10.33, 12.905], [6.029, 2.026, 8.745], [5.114, 1.363, 12.799], [9.2, 10.286, 5.994], [0.845, 9.347, 9.356], [1.517, 3.718, 9.381], [0.45, 9.42, 10.887], [9.614, 5.577, 7.656], [9.677, 8.401, 11.191], [5.644, 2.823, 10.123], [9.717, 2.329, 9.568], [6.267, 6.156, 8.184], [2.98, 3.723, 16.141], [4.55, 5.86, 6.275], [10.173, 0.319, 11.3], [10.116, 6.56, 5.288], [7.469, 5.895, 5.968], [5.995, 3.833, 6.745], [8.076, 2.392, 7.203], [6.302, 10.031, 9.83], [6.644, 8.755, 10.755], [9.087, 5.544, 6.079], [9.052, 1.39, 10.683], [3.85, 4.76, 8.446], [1.834, 9.466, 11.706], [9.741, 6.18, 12.428], [6.647, 4.092, 9.914], [9.534, 6.702, 10.961], [6.465, 2.39, 7.227], [8.738, 2.182, 12.042], [0.25, 6.486, 9.846], [8.339, 4.058, 15.688], [6.306, 4.745, 20.091], [8.152, 0.677, 19.649], [4.625, 0.609, 21.772], [8.117, 1.871, 23.351], [8.471, 0.537, 14.116], [1.12, 6.175, 19.669], [6.262, 3.707, 18.32], [6.363, 3.022, 23.78], [6.738, 3.921, 16.227], [6.335, 8.69, 18.34], [9.863, 4.457, 22.249], [1.218, 2.291, 17.937], [4.624, 5.859, 21.767], [9.87, 0.581, 23.725], [1.114, 0.615, 21.768], [4.619, 7.119, 23.348], [2.902, 10.093, 20.087], [2.858, 8.79, 16.205], [9.873, 8.272, 23.778], [8.12, 8.587, 21.965], [4.622, 8.586, 21.96], [2.839, 7.243, 19.962], [9.92, 4.736, 20.163], [4.618, 1.871, 23.351], [0.969, 10.061, 18.148], [4.596, 6.246, 19.684], [1.03, 7.458, 18.078], [8.118, 9.604, 15.584], [8.168, 10.193, 17.869], [1.115, 1.872, 23.35], [0.806, 9.262, 14.319], [1.114, 3.339, 21.959], [1.116, 7.122, 23.345], [6.653, 2.02, 19.423], [4.388, 10.304, 17.855], [10.013, 3.616, 18.461], [6.374, 0.581, 23.723], [4.617, 3.333, 21.956], [2.867, 5.829, 23.71], [9.87, 9.709, 22.252], [8.113, 5.865, 21.768], [2.866, 4.452, 22.246], [8.115, 3.338, 21.961], [1.109, 5.862, 21.765], [4.677, 7.653, 18.145], [4.632, 4.936, 18.092], [6.18, 9.403, 16.14], [9.911, 8.63, 18.286], [9.815, 7.232, 19.863], [2.867, 8.269, 23.776], [1.625, 6.876, 14.668], [4.578, 0.955, 19.543], [8.176, 4.592, 18.313], [6.368, 5.83, 23.724], [6.312, 9.999, 19.965], [6.367, 8.271, 23.782], [2.955, 3.606, 18.338], [6.373, 9.705, 22.254], [8.125, 0.614, 21.77], [1.151, 0.86, 19.594], [8.085, 6.164, 19.676], [6.366, 4.456, 22.251], [2.877, 2.065, 19.78], [9.865, 3.023, 23.778], [2.867, 0.58, 23.719], [8.119, 7.119, 23.352], [2.866, 3.021, 23.776], [1.14, 4.776, 18.172], [9.808, 9.927, 20.098], [1.12, 8.589, 21.954], [9.864, 5.831, 23.72], [2.87, 9.705, 22.251], [0.181, 1.998, 13.959], [2.913, 4.733, 20.078], [5.554, 6.116, 10.839], [1.248, 2.587, 15.845], [9.596, 8.531, 16.252], [4.029, 9.381, 11.872], [6.368, 7.29, 19.964], [9.747, 1.954, 19.559], [4.176, 10.267, 15.779], [7.99, 7.569, 18.118], [3.553, 0.976, 12.47], [1.665, 0.449, 13.427], [4.648, 2.412, 18.03], [7.813, 9.522, 12.322], [9.942, 7.003, 14.437], [2.754, 8.706, 18.383], [8.134, 8.372, 14.025], [4.788, 3.957, 14.991], [2.597, 0.997, 15.341], [9.516, 3.17, 16.504], [3.361, 9.246, 13.97]]}, "structure_after_r2SCAN": {"cell_angstrom": [10.5, 10.5, 29.0], "elements": "O O Si O O O O Si Si O O Si O O O Si O O Si Si Si O O Si O O O Si O O Si Si O O O O O Si Si O O O Si Si O O Si O O Si O O O O O O O O O Si O Si Si O O O O Si Si O O Si O Hf O Hf O Hf Hf O O Hf Hf O O O O Hf O O O O O O O Hf O Hf O Hf O Hf O O Hf O O Hf O O O Hf O Hf O O O O O Hf O O O Hf O O O O Hf Hf O Hf Hf Hf O O O Hf O O O O O Hf O O O Lu O Zr O O Zr O O Lu O Lu Lu Lu O Lu O O O", "tags": "011101000101001110010010000011001100010010101110111010100001101011110111112211121121222211222112111112122111222222221111121112121221121222211222111111111111111111111", "positions_angstrom": [[2.293, 9.936, 7.194], [7.664, 0.552, 10.246], [1.921, 8.794, 14.69], [2.994, 5.297, 10.92], [10.026, 10.475, 7.399], [8.106, 6.364, 10.201], [7.614, 9.796, 6.09], [3.198, 8.731, 6.6], [0.568, 2.601, 8.667], [4.758, 10.496, 10.28], [9.346, 1.275, 5.302], [4.21, 6.016, 11.792], [1.461, 1.271, 8.675], [9.196, 4.045, 5.434], [5.88, 2.298, 11.622], [6.652, 5.759, 9.761], [8.656, 5.861, 15.28], [6.15, 9.936, 8.246], [1.002, 10.329, 8.094], [8.86, 2.312, 13.473], [3.392, 6.002, 7.476], [3.493, 7.612, 7.753], [8.028, 3.545, 14.058], [0.441, 7.893, 5.8], [5.853, 1.203, 6.284], [0.282, 7.858, 7.441], [1.754, 5.787, 7.542], [6.083, 5.442, 6.742], [4.477, 5.177, 13.142], [3.82, 7.569, 11.997], [0.398, 6.431, 8.252], [9.341, 2.633, 6.223], [5.004, 2.079, 14.277], [4.021, 3.001, 10.137], [2.081, 8.043, 5.528], [0.166, 2.857, 7.125], [4.703, 9.292, 6.118], [3.027, 4.195, 9.745], [6.062, 10.117, 6.63], [10.09, 9.16, 5.218], [5.653, 10.456, 12.844], [6.029, 2.026, 8.745], [5.02, 1.488, 12.751], [9.2, 10.286, 5.994], [0.789, 9.362, 9.347], [1.504, 3.717, 9.386], [0.371, 9.517, 10.867], [9.614, 5.577, 7.656], [9.616, 8.496, 11.155], [5.636, 2.869, 10.104], [9.687, 2.361, 9.494], [6.267, 6.156, 8.184], [2.667, 4.155, 15.93], [4.55, 5.86, 6.275], [10.086, 0.428, 11.267], [10.116, 6.56, 5.288], [7.469, 5.895, 5.968], [5.995, 3.833, 6.745], [8.076, 2.392, 7.203], [6.245, 10.078, 9.818], [6.613, 8.818, 10.736], [9.087, 5.544, 6.079], [8.967, 1.48, 10.609], [3.85, 4.76, 8.446], [1.767, 9.647, 11.643], [9.694, 6.333, 12.443], [6.642, 4.13, 9.889], [9.495, 6.792, 10.955], [6.465, 2.39, 7.227], [8.624, 2.393, 11.868], [0.214, 6.524, 9.844], [8.093, 4.396, 15.458], [6.039, 5.343, 19.868], [7.894, 1.272, 19.426], [4.356, 1.247, 21.546], [7.848, 2.509, 23.125], [8.253, 0.863, 13.98], [0.867, 6.749, 19.448], [6.012, 4.276, 18.122], [6.094, 3.66, 23.554], [6.516, 4.258, 16.024], [6.04, 9.26, 18.161], [9.594, 5.094, 22.023], [0.952, 2.872, 17.766], [4.355, 6.497, 21.541], [9.601, 1.218, 23.5], [0.844, 1.252, 21.542], [4.35, 7.756, 23.123], [2.648, 10.725, 19.877], [2.602, 9.345, 16.085], [9.603, 8.91, 23.552], [7.851, 9.225, 21.739], [4.353, 9.224, 21.734], [2.584, 7.83, 19.788], [9.654, 5.337, 19.926], [4.349, 2.509, 23.126], [0.714, 10.668, 17.956], [4.323, 6.814, 19.455], [0.791, 8.054, 17.909], [7.892, 9.997, 15.492], [7.927, 10.77, 17.634], [0.845, 2.509, 23.124], [0.656, 9.666, 14.127], [0.845, 3.976, 21.733], [0.847, 7.76, 23.119], [6.374, 2.605, 19.22], [4.219, 10.852, 17.66], [9.744, 4.206, 18.226], [6.104, 1.218, 23.497], [4.348, 3.971, 21.731], [2.597, 6.467, 23.485], [9.601, 10.346, 22.026], [7.844, 6.502, 21.542], [2.596, 5.09, 22.02], [7.845, 3.975, 21.735], [0.839, 6.5, 21.539], [4.4, 8.206, 17.938], [4.381, 5.49, 17.844], [5.933, 9.813, 15.977], [9.675, 9.221, 18.126], [9.545, 7.828, 19.663], [2.598, 8.907, 23.551], [1.443, 7.291, 14.658], [4.338, 1.558, 19.316], [7.907, 5.176, 18.076], [6.098, 6.467, 23.498], [6.066, 10.601, 19.763], [6.098, 8.908, 23.556], [2.688, 4.187, 18.097], [6.104, 10.342, 22.028], [7.856, 1.251, 21.544], [0.894, 1.478, 19.388], [7.822, 6.76, 19.443], [6.096, 5.094, 22.025], [2.646, 2.677, 19.542], [9.596, 3.661, 23.552], [2.598, 1.218, 23.493], [7.85, 7.757, 23.127], [2.597, 3.658, 23.55], [0.871, 5.361, 17.926], [9.535, 10.542, 19.887], [0.85, 9.226, 21.729], [9.594, 6.468, 23.495], [2.601, 10.342, 22.026], [-0.034, 2.325, 13.784], [2.644, 5.333, 19.837], [5.493, 6.157, 10.79], [0.998, 2.932, 15.663], [9.451, 9.025, 16.106], [3.892, 9.506, 11.832], [6.1, 7.878, 19.75], [9.466, 2.561, 19.34], [4.024, 10.724, 15.584], [7.724, 8.168, 17.891], [3.474, 1.192, 12.34], [1.506, 0.826, 13.204], [4.399, 2.982, 17.754], [7.71, 9.691, 12.28], [9.774, 7.365, 14.392], [2.507, 9.299, 18.23], [7.958, 8.645, 14.006], [4.55, 4.121, 14.93], [2.399, 1.436, 15.085], [9.228, 3.537, 16.324], [3.248, 9.513, 13.871]]}, "run_times": ["melt and quench of 2 cells with the learned potential PET-MAD, 64 runs (165 atoms): 2,137 to 4,841 s each on 4 vCPUs (AMD EPYC, Intel Xeon).", "r²SCAN relaxation, 127 runs (165 atoms): 140 to 736 s each on 16 vCPUs (AMD EPYC, Intel Xeon).", "HSE06 single point, 4 runs (165 atoms): 404 to 910 s each on 16 vCPUs (AMD EPYC, Intel Xeon)."]}